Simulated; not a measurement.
{"material": "P6₃/mmc Ti(0001) on I4/mmm MoSi₂(110)", "family": "joints between two conductors", "design": {"substrate": "MoSi2", "film": "Ti", "fit": 1}, "method": "One abrupt interface between two stoichiometric slabs in vacuum, at 0 K, with the film strained to the substrate. Indices are on the axes of each space group's standard setting. Each crystal was relaxed beforehand in r²SCAN+rVV10 in VASP. The learned potential PET-MAD ranked its faces and endings, and with D3 chose the arrangement, and but for magnetic metals and some other magnets set the film's thinning and inner displacements and each slab's far face, which DFT holds as they are. r²SCAN+rVV10 in our DFT code (PAW, 480 eV, dipole correction) relaxed up to 6 Å on each side of the interface, and the same atoms of each slab alone, for up to three pairs of endings. The values are those of the pair with the highest work of separation less the cost of its two cuts, which is the potential's less what the bare slabs gain in DFT.", "check_against_measurements": {"summary": "The works were compared with published values for 30 pairs. The 6 pairs of solid elements, whose values rest on estimated surface energies, were 0.27 J/m² off (root mean square), but the 24 of a metal on a carbide, nitride or boride, mostly measured as liquid drops and then raised by 28% (the median by which the solid metals' calculated surface energies exceed their liquids' measured surface tensions), were 1.3 J/m² too high on average, and their differences hardly beat predicting none (1.15 against 1.26 J/m²). The work functions of 41 faces, nearly all of elements, were 0.31 eV off, and 0.11 eV too low on average. Works between other compounds, and the distance, are unchecked. About a fifth of the library was added after this comparison: most of its magnets, ordered alloys and semimetals, every crystal of over 24 atoms, and those with Pr, Nd or a noble gas.", "properties": {"work of separation": {"bar": "missed, with an error in a change of 1.18 J/m², against a bar of 0.45 and 1.44 for predicting no change", "least_change_taken_as_resolved": "1.45 J/m²"}, "contact potential": {"bar": "missed, with an error in a change of 0.41 eV, against a bar of 0.30 and 0.82 for predicting no change", "least_change_taken_as_resolved": "0.45 eV"}}}, "warnings": ["Nothing tests how far the two crystals would react in time, or whether this interface could be grown. Other faces, endings or oxygen contents can give very different values."], "substrate": {"formula": "MoSi2", "space_group": "I4/mmm", "lattice_lengths_A": [3.198, 3.198, 7.817], "face": "(110)", "cells_in_the_ending": 1, "outer_planes_before_relaxing": "MoSi₂, MoSi₂ at 2.3 Å", "on_the_relaxed_bare_face": "each element's outermost atom lies at a depth of 0.0 Å for Si and 0.1 Å for Mo", "bare_work_function_eV": 4.17}, "film": {"formula": "Ti", "space_group": "P6_3/mmc", "lattice_lengths_A": [2.93, 2.93, 4.638], "face": "(0001)", "cells_in_the_ending": 1, "outer_planes_before_relaxing": "Ti, Ti at 2.3 Å", "note": "The lattice lengths are the unstrained crystal's, and the bare levels the strained film's.", "bare_work_function_eV": 4.64}, "fit": "7 cells of Ti(0001) on 3 of MoSi₂(110), with [1-540] along [001], in 53.0 Å² and 89 atoms; the film is strained by +1.1% and +0.8% in the plane and −0.5% along its normal", "values": {"work_of_separation_J_per_m2": 4.69, "shortest_distance_across_A": 2.44, "contact_potential_eV": 0.47}, "standard_errors": {}, "definitions": {"work_of_separation_J_per_m2": "The energy to part the interface into two relaxed slabs, with the film still strained.", "shortest_distance_across_A": "The shortest distance between an atom of the substrate and one of the film.", "contact_potential_eV": "The film's work function less the substrate's, on the bare faces that join."}, "search": ["the learned potential PET-MAD, with D3's dispersion, relaxed 32 placings, and has a work of separation of 4.98 J/m² for this one", "MoSi₂ ends, before relaxing and in one cell of its face, in MoSi₂, MoSi₂ at 2.3 Å", "Ti ends, before relaxing and in one cell of its face, in Ti, Ti at 2.3 Å"], "other_endings": [], "bonding": "shortest distance across 2.44 Å (Ti–Si, the film's atom first); contacts within 1.17 times their covalent radii and 0.7 Å of both atoms' shortest: Ti–Si 24.5 per nm² at 2.44–2.91 Å, Ti–Mo 11.3 per nm² at 2.60–3.14 Å", "structure": {"cell_A": [[-6.767, 3.915, 0.0], [-0.014, -7.829, 0.0], [0.0, 0.0, 35.84]], "symbols": "Mo Si Si Mo Si Si Mo Si Si Mo Si Si Mo Si Si Mo Si Si Mo Si Si Mo Si Si Mo Si Si Mo Si Si Mo Si Si Mo Si Si Mo Si Si Mo Si Si Mo Si Si Mo Si Si Mo Si Si Mo Si Si Ti Ti Ti Ti Ti Ti Ti Ti Ti Ti Ti Ti Ti Ti Ti Ti Ti Ti Ti Ti Ti Ti Ti Ti Ti Ti Ti Ti Ti Ti Ti Ti Ti Ti Ti", "substrate_atoms": 54, "positions_from_the_learned_potential_A": [[-1.13, -1.95, 6.71], [-3.4, -0.64, 6.62], [-5.62, 0.65, 6.62], [-2.26, -3.91, 8.89], [-0.01, -2.6, 8.85], [-2.25, -1.31, 8.85], [-1.13, -1.96, 11.12], [-3.4, -0.65, 11.12], [-5.63, 0.65, 11.12], [-2.27, -3.92, 13.36], [-0.02, -2.6, 13.34], [-2.26, -1.31, 13.34], [-1.15, -1.94, 15.56], [-3.38, -0.66, 15.63], [-5.6, 0.62, 15.55], [-2.27, -3.86, 17.81], [-6.76, 1.28, 17.56], [-2.15, -1.27, 17.9], [-3.39, -5.87, 6.71], [-5.67, -4.55, 6.62], [-1.12, -7.18, 6.62], [-4.51, 0.0, 8.89], [-2.28, -6.52, 8.85], [-4.51, -5.22, 8.85], [-3.4, -5.87, 11.12], [-5.65, 3.27, 11.12], [-1.12, 0.65, 11.12], [-4.51, 0.0, 13.35], [-2.28, -6.51, 13.37], [-4.5, -5.22, 13.37], [-3.38, 1.95, 15.64], [-5.65, -4.56, 15.63], [-1.13, -7.17, 15.65], [-4.54, -0.05, 17.79], [-2.28, -6.51, 18.0], [-4.51, 2.49, 17.94], [-5.64, -1.95, 6.71], [-1.15, -4.55, 6.62], [-3.37, -3.26, 6.62], [-6.78, -3.91, 8.89], [-4.53, -2.6, 8.85], [-6.76, -1.31, 8.85], [-5.65, -1.96, 11.12], [-1.15, -4.56, 11.12], [-3.38, -3.27, 11.12], [-0.0, -0.0, 13.36], [-4.54, -2.61, 13.37], [-6.76, -1.32, 13.37], [-5.65, -1.96, 15.62], [-1.15, -4.56, 15.62], [-3.4, -3.26, 15.64], [-6.72, -3.94, 17.8], [-4.53, -2.6, 17.99], [-0.05, -5.18, 17.94], [-3.85, 0.74, 29.22], [-3.53, -5.41, 27.06], [-3.84, 0.75, 24.72], [-3.51, -5.37, 22.43], [-3.86, 0.88, 20.17], [-2.89, -2.06, 29.22], [-2.56, -0.38, 27.06], [-2.88, -2.05, 24.72], [-2.6, -0.38, 22.42], [-3.0, -2.06, 20.14], [-0.95, 0.18, 29.22], [-0.63, -5.97, 27.06], [-0.94, 0.19, 24.72], [-0.63, -6.02, 22.43], [-1.05, 0.11, 20.13], [-1.92, -4.85, 29.22], [-1.59, -3.17, 27.06], [-1.92, -4.85, 24.72], [-1.57, -3.13, 22.39], [-1.8, -4.91, 20.15], [-6.75, 1.3, 29.22], [-6.42, 2.98, 27.06], [-6.74, 1.3, 24.72], [-6.39, 2.95, 22.38], [-6.75, 1.31, 19.97], [-4.83, -4.29, 29.22], [-4.5, -2.61, 27.06], [-4.82, -4.29, 24.72], [-4.48, -2.61, 22.48], [-4.77, -4.17, 20.16], [-5.79, -1.5, 29.22], [-5.46, 0.18, 27.06], [-5.78, -1.49, 24.72], [-5.51, 0.19, 22.41], [-5.72, -1.58, 20.2]], "relaxed_positions_A": [[-1.13, -1.95, 6.71], [-3.4, -0.64, 6.62], [-5.62, 0.65, 6.62], [-2.26, -3.91, 8.89], [-0.01, -2.6, 8.85], [-2.25, -1.31, 8.85], [-1.13, -1.96, 11.12], [-3.4, -0.65, 11.12], [-5.63, 0.65, 11.12], [-2.27, -3.91, 13.37], [-0.01, -2.6, 13.36], [-2.26, -1.3, 13.36], [-1.14, -1.93, 15.58], [-3.38, -0.65, 15.66], [-5.61, 0.63, 15.57], [-2.28, -3.86, 17.83], [-6.75, 1.31, 17.62], [-2.17, -1.26, 17.93], [-3.39, -5.87, 6.71], [-5.67, -4.55, 6.62], [-1.12, -7.18, 6.62], [-4.51, 0.0, 8.89], [-2.28, -6.52, 8.85], [-4.51, -5.22, 8.85], [-3.4, -5.87, 11.12], [-5.65, 3.27, 11.12], [-1.12, 0.65, 11.12], [-4.51, 0.0, 13.36], [-2.27, -6.51, 13.38], [-4.51, -5.22, 13.38], [-3.38, 1.96, 15.64], [-5.65, -4.55, 15.64], [-1.13, -7.16, 15.67], [-4.54, -0.03, 17.84], [-2.27, -6.52, 18.01], [-4.49, 2.51, 17.93], [-5.64, -1.95, 6.71], [-1.15, -4.55, 6.62], [-3.37, -3.26, 6.62], [-6.78, -3.91, 8.89], [-4.53, -2.6, 8.85], [-6.76, -1.31, 8.85], [-5.65, -1.96, 11.12], [-1.15, -4.56, 11.12], [-3.38, -3.27, 11.12], [0.0, 0.0, 13.37], [-4.53, -2.6, 13.39], [-6.77, -1.31, 13.38], [-5.65, -1.95, 15.63], [-1.15, -4.56, 15.65], [-3.4, -3.25, 15.66], [-6.72, -3.93, 17.84], [-4.53, -2.6, 18.03], [-0.05, -5.15, 17.97], [-3.88, 0.69, 29.25], [-3.56, -5.46, 27.09], [-3.87, 0.7, 24.75], [-3.53, -5.42, 22.45], [-3.85, 0.81, 20.2], [-2.91, -2.1, 29.25], [-2.58, -0.42, 27.09], [-2.91, -2.1, 24.75], [-2.61, -0.42, 22.46], [-3.01, -2.1, 20.2], [-0.97, 0.14, 29.25], [-0.66, -6.02, 27.09], [-0.97, 0.14, 24.75], [-0.66, -6.06, 22.46], [-1.06, 0.09, 20.19], [-1.95, -4.9, 29.25], [-1.62, -3.22, 27.09], [-1.94, -4.89, 24.75], [-1.58, -3.19, 22.42], [-1.85, -4.96, 20.18], [-6.78, 1.25, 29.25], [-6.45, 2.93, 27.09], [-6.77, 1.26, 24.75], [-6.43, 2.89, 22.42], [-6.78, 1.23, 20.06], [-4.85, -4.34, 29.25], [-4.52, -2.66, 27.09], [-4.85, -4.33, 24.75], [-4.51, -2.66, 22.53], [-4.8, -4.21, 20.21], [-5.82, -1.54, 29.25], [-5.48, 0.14, 27.09], [-5.81, -1.54, 24.75], [-5.52, 0.16, 22.45], [-5.76, -1.62, 20.26]], "largest_force_eV_per_A": 0.051}, "run_times": ["structure search with the learned potential PET-MAD and D3 (89 atoms): 110 s on 16 vCPUs (AMD EPYC).", "r²SCAN+rVV10 relaxation of a slab in our DFT code, 3 runs (35 to 89 atoms): 46 to 280 s each on 16 vCPUs (AMD EPYC).", "r²SCAN+rVV10 single point of a slab in our DFT code, 3 runs (35 to 89 atoms): 54 to 311 s each on 16 vCPUs (AMD EPYC, Intel Xeon)."]}